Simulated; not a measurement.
{"formula": "Ba2DyBiO6", "space_group": "Fm-3m", "property": "band gap under pressure", "method": {"name": "r²SCAN, from cells of slightly less and more volume with the shape and atoms relaxed, at 0 K", "program": "our DFT code", "known_error": "In our tests of r²SCAN on nine mostly stiff crystals without moments, the gap's dE/d ln V was on average 1.0 eV from the measured one and its dE/dP 7 meV per GPa, though a soft crystal's error per GPa can be many times that; none of those tests used our PAW files with 4f in the core."}, "notes": ["With 4f held in the core, the band edges are those of the other electrons, and the real crystal may have a 4f level between them.", "The slopes leave out spin–orbit coupling, which can change them.", "The remaining notes are on the crystal's structure and ground state.", "A real form can lie above another if it is made at high pressure or temperature. DFT can also misrank two forms, as r²SCAN puts rutile above anatase, and hcp Co above bcc.", "Dy is calculated as trivalent, with its 4f electrons held in the core, so their moment and levels are left out. Its PAW file is pslibrary's, regenerated with an added f projector that was set by agreement with VASP.", "The gap in r²SCAN is usually too narrow, but the 4f levels that are left out, above all Pr's and Tb's, can really lie inside a wide gap, and make the real one narrower still.", "The ground state's values with spin–orbit coupling are our DFT code's without it, plus the changes that VASP finds in r²SCAN, since our DFT code can't add it with our PAW files that hold 4f electrons in the core."], "values": {"gap_slope_with_pressure_meV_per_GPa": 77.2, "gap_slope_with_log_volume_eV": -10.1, "least_direct_gap_slope_with_log_volume_eV": -10.1, "hydrostatic_bulk_modulus_GPa": 131}, "structure": {"cell": {"a": 8.605}, "sites": [["Ba", "8c", 0.25, 0.25, 0.25], ["Dy", "4a", 0, 0, 0], ["Bi", "4b", 0.5, 0.5, 0.5], ["O", "24e", 0.2571, 0, 0]], "relaxed_in": "r²SCAN", "starting_structure": "a measured one from the Crystallography Open Database"}, "ground_state": {"method": "r²SCAN", "program": "our DFT code", "energy_above_hull_meV_per_atom": 6, "band_gap_eV": 2.77, "band_gap_with_spin_orbit_eV": 2.79, "magnetic_order_without_4f_moments": "none"}, "notes_on_the_results": {"notes": ["With 2% less and more volume (steps of 0.02 in ln V), and the shape and atoms relaxed, the pressure changes by +2.74 and −2.50 GPa, which is a bulk modulus of 131 GPa.", "The r²SCAN gap changes by +205 meV when squeezed and by −199 meV when stretched, so dE/d ln V is −10.11 eV and dE/dP is 77.2 meV per GPa.", "The gap stays direct, so the least direct gap has nearly the same slope.", "The remaining notes are on the crystal's structure and ground state.", "The crystal lies 6 meV per atom above another structure of this formula, one built by analogy with a form of Ba₂TbBiO₆, in space group C2/m."]}, "run_times": {"this_property": ["Our DFT code, r²SCAN relaxation in a fixed cell, 3 runs (10 atoms, 6×6×6 k-mesh): from 13 s (1 step) to 19 s (3 steps) on 4 vCPUs (AMD EPYC), summing to 46 s.", "Our DFT code, r²SCAN single point with band energies, 3 runs (10 atoms, 4×4×4 k-mesh, bands at 22 k-points): 9 to 11 s each on 4 vCPUs (AMD EPYC), summing to 31 s.", "Together these used 5.1 vCPU-minutes."]}}